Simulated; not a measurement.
{"step": "RhCp(CO)2* + O* → Rh(CO)2* + cyclo[CH(O)CHCHCHCH]*", "abbreviations": {"Cp": "cyclopentadienyl, C5H5"}, "face": "Rh(111)", "about": "Part of a network of reactions for the thermal atomic layer deposition of Rh on itself. The slab was cut from the crystal at rev-vdW-DF2's lattice (a = 3.811 Å), and is 6.6 Å thick, with its lowest 50% of atoms held. In rev-vdW-DF2's tests of this slab with Cl, CO and an adatom, a finer k-mesh than the energies' moved an energy of adsorption by up to 0.01 eV (0.6%), a wider cell (where the site was the same) by 0.04 eV (2.1%), and more held layers by 0.06 eV (3.0%), where the percentages are of those energies' mean size. The clean slab has no moment in rev-vdW-DF2, but r²SCAN+rVV10 has a magnetic state that is 3 meV an atom lower, which isn't used.", "method": "Plane-wave PAW DFT in our DFT code. rev-vdW-DF2 made the structures and vibrations, from starts that learned potentials proposed, and r²SCAN+rVV10, optB88-vdW and RPBE are single points on those structures. optB88-vdW is close kin to rev-vdW-DF2, so their agreement shows little, and RPBE has no dispersion, so it binds large fragments too weakly. A star marks what is adsorbed. Each fragment is alone in its cell on a clean face, where a film that grows is crowded and rough. Energies are electronic, with no zero-point energy unless they say so. The slab is Rh100, with its lowest 50 atoms held, in a cell of 1.57 nm² by 25 Å, with a dipole correction. Its k-mesh is 2×2 shifted for structures and 3×3 for energies, which are extrapolated from a Gaussian smearing of 0.2 eV. Each energy had a search for lower electronic states. rev-vdW-DF2's also tested for a magnet, and the other methods have spin only where it found one. Wavenumbers are with the slab held still, so by the reduced mass the stretch of a bond to one of its atoms is too low, by up to about half where that atom is much the lighter. Reactants and products are each at their lowest found, and apart, from runs that aren't among those timed here. For a metal complex that any cycle doses, a whole silane, H2, O2, O3 and N2O, that is only among the forms in which it lands from the gas. Atoms count as bonded within 1.22 times the sum of their covalent radii plus 0.1 Å, and hollows of different stacking aren't told apart.", "search": "The learned potential PET-MAD began 64 scans, and refined the lowest. Another learned potential climbed from 32 copies of the lowest tops. DFT tried 2 of the lowest paths, and a lower one may exist. Moves between sites and conformers are taken to be faster than the step. One calculator jumped between all these structures, which is the likely cause of any warning on its trajectory's energy.", "known_errors": ["Against 15 barriers of small molecules on Ru, Rh, Ir and NiAl, derived from measurements (three are those of functionals that match molecular beams, one of them RPBE), the mean absolute error was 0.41 eV (46% of the mean size) in rev-vdW-DF2, 0.50 (55%) in r²SCAN+rVV10, 0.35 (39%) in optB88-vdW and 0.16 (18%) in RPBE. On average rev-vdW-DF2 put the 7 from the gas 0.56 eV (77%) too low, the 5 splittings on the surface 0.29 eV (31%) too low and the 3 recombinations 0.28 eV (22%) too high. In rev-vdW-DF2, 29 differences between them of over 0.2 eV (0.87 on average) were 58% off, and 86% had the right sign. So rev-vdW-DF2 missed our pass mark (0.2 eV and 25%, with differences under 50% off and 85% right in sign). RPBE met it. Trends between faces are barely tested. No measured case had a halogen, a precursor or a large ligand, or was on Mo or a silicide.", "In all 26 whole reactions that were checked against tabulated enthalpies (of metal halides, carbonyls and RuO₄), all four methods put the way from the gaseous precursor to the film too far uphill, by a mean 1.6 to 1.9 eV a molecule (47% to 57% of the mean size). Their spread doesn't show this error, and how it's shared among the steps is unknown.", "A random 162 steps were searched again on PET-MAD alone, about three times as hard and from another seed. In rev-vdW-DF2 its top was over 0.1 eV lower (about 14% of a typical barrier) in 24, and that much higher in 11. Only 10 of the lower ones were converged saddles that lead to the products, and those were at most 0.5 eV lower.", "As a test of the program alone, VASP made r²SCAN+rVV10 single points on the same structures for 1099 steps of smaller fragments without spin. Its barriers differed from our DFT code's by a mean 0.004 eV (0.6% of their mean size), and by at most 0.03."], "outcome": "On the lowest proposed path DFT couldn't converge this step's saddle, so the barrier is only an estimate, which may be too high or too low. The top is no stationary point: DFT relaxed it with its reacting coordinates held where PET-MAD's path was highest, and with springs on any other bond within the adsorbate that was about to part. Its distances from the slab were held too, as a first relaxation slid away from that point or was otherwise unsound. ", "reaction_energy_eV": {"rev-vdW-DF2": 0.15, "r²SCAN+rVV10": 0.05, "optB88-vdW": 0.29, "RPBE": 0.71, "range": "0.66 eV, 220% of their mean size (0.24 eV without RPBE)", "signs": "agree"}, "in_rev-vdW-DF2": {"apart": {"RhCp(CO)2*": "Rh to 3 Rh; C to 1 Rh (×2)", "O*": "O to 3 Rh", "Rh(CO)2*": "Rh to 3 Rh; C to 1 Rh; C to 3 Rh", "cyclo[CH(O)CHCHCHCH]*": "O to 1 Rh; C to 1 Rh (×4)"}, "at_the_top": {"bonds_to_the_slab_Å": {"Rh1–Rh(s)": [2.58, 2.68, 2.77], "C2–Rh(s)": [2.18], "C10–Rh(s)": [2.08], "C12–Rh(s)": [1.95], "C14–Rh(s)": [1.99], "O16–Rh(s)": [1.93, 1.95, 2.1]}, "own_bonds_Å": {"Rh1–C2": 2.41, "Rh1–H3": 1.81, "C2–H3": 1.16, "C2–C4": 1.46, "C4–C6": 1.39, "C6–C8": 1.43, "C2–C10": 1.5, "C8–C10": 1.45, "Rh1–C12": 2.02, "C12–O13": 1.18, "Rh1–C14": 1.95, "C14–O15": 1.19}, "bader_charge_e": -1.15, "bader_charges_e": {"Rh1": 0.29, "C2": -0.14, "C4": -0.03, "C6": 0.01, "C8": -0.09, "C10": -0.09, "C12": 0.82, "O13": -1.09, "C14": 0.77, "O15": -1.09, "O16": -0.76}, "work_function_eV": {"clean": 5.42, "with_it": 5.0}, "d_band_centre_of_the_bonded_atoms_when_clean_eV": -1.77, "largest_move_of_a_slab_atom_Å": 0.35, "wavenumbers_cm-1": "50i 45 60 72 89 118 132 148 164 177 191 204 272 324 354 376 382 407 410 419 498 505 537 561 710 743 776 779 798 861 904 933 991 1034 1075 1145 1218 1257 1354 1376 1432 1734 1773 2275 2946 3044 3120 3147", "structure_Å": "Rh1 0.00 0.00 2.27; C2 -1.20 2.09 2.31; H3 -0.54 1.53 3.08; C4 -2.47 2.37 2.96; H5 -3.14 1.60 3.35; C6 -2.66 3.74 3.05; H7 -3.52 4.24 3.48; C8 -1.56 4.40 2.42; H9 -1.34 5.47 2.55; C10 -0.56 3.42 2.05; H11 0.47 3.58 2.43; C12 1.81 0.87 2.04; O13 2.60 1.05 2.90; C14 0.47 -1.86 1.94; O15 0.81 -2.76 2.64; O16 -4.29 4.30 1.21; Rh(s) -1.43 1.18 0.34; Rh(s) -0.01 -1.36 0.07; Rh(s) 1.40 1.10 0.15; Rh(s) -0.04 3.47 0.04; Rh(s) -2.73 3.48 0.07; Rh(s) -4.10 5.84 0.03; Rh(s) -5.52 3.39 0.04"}}, "notes": ["Whatever has over nine atoms other than H is in a wider cell than the rest. Each energy is taken against its own cell's clean slab."], "notes_on_the_results": {"doubts": ["Rh(CO)2* has a ligand that touches its Rh only by another atom than the usual C, which is 2.59 Å away."]}, "run_times": ["a search for a fragment's poses with the learned potential PET-MAD (115 atoms): 945 s on 16 vCPUs (AMD EPYC).", "a search for a step's saddles with the learned potential PET-MAD (116 atoms): 5,278 s on 16 vCPUs (AMD EPYC).", "rev-vdW-DF2 search for a saddle and its ends in our DFT code, with the learned potential PET-MAD choosing the steps (116 atoms): 20,229 s on 16 vCPUs (AMD EPYC).", "rev-vdW-DF2 relaxation of a slab in our DFT code (100 atoms): 59 s on 16 vCPUs (AMD EPYC).", "rev-vdW-DF2 single point on a slab in our DFT code, with a search for lower electronic states, 3 runs (100 to 116 atoms): 37 to 1,463 s each on 16 vCPUs (AMD EPYC).", "r²SCAN+rVV10 single point on a slab in our DFT code, with a search for lower electronic states, 2 runs (100 to 116 atoms): 352 to 565 s each on 16 vCPUs (AMD EPYC).", "optB88-vdW single point on a slab in our DFT code, with a search for lower electronic states, 2 runs (100 to 116 atoms): 75 to 179 s each on 16 vCPUs (AMD EPYC).", "RPBE single point on a slab in our DFT code, with a search for lower electronic states, 2 runs (100 to 116 atoms): 57 to 136 s each on 16 vCPUs (AMD EPYC).", "searches for saddles and their ends with a learned potential, and not DFT (116 atoms): 29 s on one shared H100.", "rev-vdW-DF2 relaxation of a held top in our DFT code, with the learned potential PET-MAD choosing the steps (116 atoms): 393 s on 16 vCPUs (Intel Xeon).", "rev-vdW-DF2 force constants of an adsorbate by finite differences in our DFT code, 3 runs (116 atoms): 1,399 to 2,180 s each on 16 vCPUs (AMD EPYC)."]}